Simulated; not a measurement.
{"material": "In(101) on Nb-ended Nb₂AlC(0001) (211 MAX structure)", "family": "metal films on conducting carbides and nitrides", "design": {"metal": "In(101)", "substrate": "Nb2AlC(0001):Nb"}, "interface": "In(101) on Nb-ended Nb₂AlC(0001) (211 MAX structure)", "metal_structure": "body-centred tetragonal", "model": "A clean film on a clean face, at 0 K. It is strained to a common cell with at least six of its atoms to a layer, and never to a smaller one or a multiple of that, even where the two lattices match, so it usually meets the face at many different sites. The work of adhesion is the work to part them, or twice the metal's surface energy if that is less. The contact angle follows from it by the Young–Dupré equation.", "method": "r²SCAN+rVV10 with PAW at 450 eV, in the DFT code. The learned potential PET-MAD searched for the face's reconstruction and the film's placing, and DFT relaxed the lowest that it found, with the ceramic's lower half held and the film's outer layers rigid. There is no dipole correction. Each material's crystal and surface energy, and an insulator's band edges, were calculated once beforehand, and aren't among this design's timed runs.", "check_against_measurements": {"summary": "The work of adhesion was compared with published wetting, mostly read at second hand (Samsonov 1980, Xiao 1996, Nicholas 1998, Frage 2002, and others). Nearly all is of liquid drops, whose works were divided by 0.78, the median ratio of the liquids' measured tensions to the calculated surface energies. Only six pairs on these crystals were scored, too few for a verdict. Changes between Ag, Cu, Co and Ni on TiN were 0.89 J/m² off, against 1.68 for predicting none. The one change of substrate was 2.7 J/m² off, against a single doubtful angle for Co on ZrN, so the least change is supported only for a change of metal. On TiN and TiC, Ag, Cu, Co and Sn came out 0.5 to 1.2 J/m² too high. Pairs that reacted in the laboratory or were disputed were left out, though some are allowed here, such as Co on TiC. The angle was not scored, and the height is unchecked. Those six are all on the rock salt structure. Two that were found later, Cu on Mo₂C and Ag on Ti₂SnC, were missed by 0.1 and 0.2 J/m². The second was calculated to wet fully, so its value is just twice silver's surface energy. The other structures are unchecked, as are films of Sb, Bi and compounds.", "properties": {"work of adhesion": {"bar": "missed, with an error in a change of 1.30 J/m² where at most 0.45 was allowed, on 4 independent changes where 8 were needed", "least_change_taken_as_resolved": "1.5 J/m²"}}}, "warnings": ["This face's ending names its highest atoms, or an ionic crystal's highest cation, which needn't make up its whole outer plane."], "caution": "Some of these results are doubtful; see the notes after them.", "work_of_adhesion_J_per_m2": 1.03, "work_to_part_J_per_m2": 3.31, "work_to_part_before_sides_relax_J_per_m2": 3.41, "work_to_part_by_PET_MAD_J_per_m2": 2.94, "contact_angle_degrees": 0, "metal_surface_energy_J_per_m2": 0.52, "ceramic_surface_energy_mean_of_both_faces_J_per_m2": 2.66, "first_layer_above_highest_ceramic_atom_angstrom": 2.41, "first_layer_to_nearest_ceramic_atom": {"In–Nb": {"least_angstrom": 2.95, "mean_angstrom": 2.99}, "In–C": {"least_angstrom": 4.02, "mean_angstrom": 4.04}, "In–Al": {"least_angstrom": 7.33, "mean_angstrom": 7.35}}, "in_the_top_angstrom_of_a_cell_of_the_bare_face": "1 Nb", "area_angstrom2": 74.9, "film_principal_strains": [0.0362, -0.0494], "angle_as_laid_between_film_shortest_in_plane_bond_and_face_shortest_repeat_degrees": 19.1, "k_mesh": [3, 3, 1], "crystals": ["Nb₂AlC is indexed in P63/mmc, with a = 3.099 Å, c = 13.924 Å, as DFT relaxed it. It started from the Materials Project's entry mp-996162, which PET-MAD relaxed first."], "structure_relaxed_by_PET_MAD": {"cell_angstrom": [[6.198, 5.368, 0.0], [-4.648, 8.051, 0.0], [0.0, 0.0, 33.321]], "elements": ["Nb", "Nb", "Nb", "Nb", "Nb", "Nb", "Nb", "Nb", "Nb", "C", "C", "C", "C", "C", "C", "C", "C", "C", "Nb", "Nb", "Nb", "Nb", "Nb", "Nb", "Nb", "Nb", "Nb", "Al", "Al", "Al", "Al", "Al", "Al", "Al", "Al", "Al", "Nb", "Nb", "Nb", "Nb", "Nb", "Nb", "Nb", "Nb", "Nb", "C", "C", "C", "C", "C", "C", "C", "C", "C", "Nb", "Nb", "Nb", "Nb", "Nb", "Nb", "Nb", "Nb", "Nb", "Al", "Al", "Al", "Al", "Al", "Al", "Al", "Al", "Al", "In", "In", "In", "In", "In", "In", "In", "In", "In", "In", "In", "In", "In", "In", "In", "In", "In", "In", "In", "In", "In", "In", "In", "In", "In", "In", "In", "In", "In", "In", "In", "In"], "positions_angstrom": [[3.11, 8.937, 17.183], [-1.534, 6.26, 17.196], [0.011, 8.943, 17.186], [4.648, 6.248, 17.199], [0.008, 3.583, 17.136], [1.555, 6.25, 17.154], [1.552, 11.623, 17.185], [-3.089, 8.96, 17.189], [3.09, 3.571, 17.154], [-3.094, 5.363, 15.974], [-1.544, 8.052, 15.966], [-0.004, 10.736, 15.968], [-1.541, 2.679, 15.962], [-0.004, 5.375, 15.936], [1.554, 8.038, 15.967], [-4.643, 8.049, 15.972], [1.554, 2.672, 15.928], [3.112, 5.367, 15.943], [-1.554, 4.474, 14.701], [0.002, 7.161, 14.699], [1.554, 9.836, 14.71], [0.001, 1.778, 14.7], [1.555, 4.473, 14.698], [3.107, 7.158, 14.701], [-3.094, 7.152, 14.712], [-1.538, 9.832, 14.697], [4.659, 4.469, 14.704], [3.095, 8.948, 12.449], [-1.553, 6.264, 12.45], [0.006, 8.949, 12.447], [4.647, 6.259, 12.448], [-0.003, 3.577, 12.45], [1.55, 6.265, 12.449], [1.554, 11.627, 12.452], [-3.099, 8.94, 12.45], [3.103, 3.578, 12.449], [-1.55, 4.473, 10.206], [0.0, 7.157, 10.206], [1.55, 9.84, 10.206], [0.0, 1.789, 10.206], [1.55, 4.473, 10.206], [3.099, 7.157, 10.206], [-3.099, 7.157, 10.206], [-1.55, 9.84, 10.206], [4.648, 4.473, 10.206], [-3.098, 5.368, 8.96], [-1.548, 8.052, 8.96], [0.001, 10.736, 8.96], [-1.548, 2.684, 8.96], [0.001, 5.368, 8.96], [1.551, 8.052, 8.96], [-4.647, 8.052, 8.96], [1.551, 2.684, 8.96], [3.1, 5.368, 8.96], [3.102, 8.947, 7.708], [-1.547, 6.263, 7.708], [0.003, 8.947, 7.708], [4.651, 6.263, 7.708], [0.003, 3.58, 7.708], [1.552, 6.263, 7.708], [1.552, 11.631, 7.708], [-3.096, 8.947, 7.708], [3.102, 3.58, 7.708], [-1.549, 4.473, 5.5], [0.0, 7.157, 5.5], [1.55, 9.841, 5.5], [0.0, 1.789, 5.5], [1.55, 4.473, 5.5], [3.099, 7.157, 5.5], [-3.099, 7.157, 5.5], [-1.549, 9.841, 5.5], [4.649, 4.473, 5.5], [0.052, 7.086, 19.585], [1.61, 9.824, 19.601], [-0.108, 12.529, 19.575], [4.765, 9.824, 19.551], [3.05, 12.547, 19.604], [-1.589, 15.118, 19.586], [-1.546, 9.889, 19.605], [1.665, 15.377, 19.574], [-1.148, 8.364, 22.289], [-0.837, 11.752, 22.37], [-3.353, 14.154, 22.298], [2.131, 12.798, 22.431], [-0.406, 15.074, 22.375], [1.676, 9.537, 22.528], [2.513, 16.134, 22.377], [0.004, 18.363, 22.444], [-0.73, 6.972, 25.122], [-0.343, 10.326, 25.122], [-2.861, 12.674, 25.122], [2.562, 11.333, 25.122], [0.044, 13.681, 25.122], [-2.474, 16.029, 25.122], [2.95, 14.687, 25.122], [0.432, 17.036, 25.122], [0.298, 8.61, 27.821], [0.686, 11.965, 27.821], [-1.832, 14.313, 27.821], [3.591, 12.971, 27.821], [1.073, 15.319, 27.821], [-1.445, 17.668, 27.821], [-2.22, 10.958, 27.821], [1.46, 18.674, 27.821]]}, "structure_relaxed_by_DFT": {"cell_angstrom": [[6.198, 5.368, 0.0], [-4.648, 8.051, 0.0], [0.0, 0.0, 33.321]], "elements": ["Nb", "Nb", "Nb", "Nb", "Nb", "Nb", "Nb", "Nb", "Nb", "C", "C", "C", "C", "C", "C", "C", "C", "C", "Nb", "Nb", "Nb", "Nb", "Nb", "Nb", "Nb", "Nb", "Nb", "Al", "Al", "Al", "Al", "Al", "Al", "Al", "Al", "Al", "Nb", "Nb", "Nb", "Nb", "Nb", "Nb", "Nb", "Nb", "Nb", "C", "C", "C", "C", "C", "C", "C", "C", "C", "Nb", "Nb", "Nb", "Nb", "Nb", "Nb", "Nb", "Nb", "Nb", "Al", "Al", "Al", "Al", "Al", "Al", "Al", "Al", "Al", "In", "In", "In", "In", "In", "In", "In", "In", "In", "In", "In", "In", "In", "In", "In", "In", "In", "In", "In", "In", "In", "In", "In", "In", "In", "In", "In", "In", "In", "In", "In", "In"], "positions_angstrom": [[3.105, 8.95, 17.152], [-1.543, 6.272, 17.169], [0.001, 8.953, 17.148], [4.644, 6.256, 17.175], [0.008, 3.595, 17.123], [1.549, 6.247, 17.139], [1.553, 11.636, 17.148], [-3.096, 8.97, 17.158], [3.081, 3.587, 17.136], [-3.095, 5.373, 15.936], [-1.548, 8.059, 15.935], [-0.01, 10.747, 15.943], [-1.537, 2.689, 15.943], [-0.006, 5.383, 15.917], [1.554, 8.042, 15.947], [-4.643, 8.059, 15.938], [1.552, 2.685, 15.911], [3.111, 5.376, 15.924], [-1.548, 4.481, 14.681], [0.004, 7.164, 14.681], [1.554, 9.843, 14.685], [0.005, 1.791, 14.682], [1.556, 4.48, 14.678], [3.11, 7.162, 14.685], [-3.093, 7.163, 14.685], [-1.543, 9.843, 14.676], [4.658, 4.482, 14.682], [3.097, 8.948, 12.44], [-1.547, 6.266, 12.439], [0.002, 8.95, 12.437], [4.647, 6.263, 12.438], [0.001, 3.579, 12.438], [1.552, 6.266, 12.437], [1.553, 11.629, 12.441], [-3.1, 8.946, 12.439], [3.1, 3.581, 12.437], [-1.55, 4.473, 10.206], [0.0, 7.157, 10.206], [1.55, 9.84, 10.206], [0.0, 1.789, 10.206], [1.55, 4.473, 10.206], [3.099, 7.157, 10.206], [-3.099, 7.157, 10.206], [-1.55, 9.84, 10.206], [4.648, 4.473, 10.206], [-3.098, 5.368, 8.96], [-1.548, 8.052, 8.96], [0.001, 10.736, 8.96], [-1.548, 2.684, 8.96], [0.001, 5.368, 8.96], [1.551, 8.052, 8.96], [-4.647, 8.052, 8.96], [1.551, 2.684, 8.96], [3.1, 5.368, 8.96], [3.102, 8.947, 7.708], [-1.547, 6.263, 7.708], [0.003, 8.947, 7.708], [4.651, 6.263, 7.708], [0.003, 3.58, 7.708], [1.552, 6.263, 7.708], [1.552, 11.631, 7.708], [-3.096, 8.947, 7.708], [3.102, 3.58, 7.708], [-1.549, 4.473, 5.5], [0.0, 7.157, 5.5], [1.55, 9.841, 5.5], [0.0, 1.789, 5.5], [1.55, 4.473, 5.5], [3.099, 7.157, 5.5], [-3.099, 7.157, 5.5], [-1.549, 9.841, 5.5], [4.649, 4.473, 5.5], [0.055, 7.105, 19.58], [1.61, 9.852, 19.579], [-0.089, 12.556, 19.576], [4.772, 9.847, 19.573], [3.062, 12.576, 19.592], [-1.58, 15.155, 19.591], [-1.535, 9.911, 19.597], [1.653, 15.389, 19.588], [-1.213, 8.431, 22.318], [-0.916, 11.793, 22.36], [-3.404, 14.257, 22.291], [2.016, 12.917, 22.448], [-0.5, 15.172, 22.461], [1.637, 9.624, 22.544], [2.415, 16.238, 22.422], [-0.048, 18.474, 22.488], [-0.72, 6.904, 25.169], [-0.332, 10.259, 25.169], [-2.85, 12.607, 25.169], [2.573, 11.265, 25.169], [0.055, 13.613, 25.169], [-2.463, 15.962, 25.169], [2.96, 14.62, 25.169], [0.442, 16.968, 25.169], [0.309, 8.542, 27.868], [0.696, 11.897, 27.868], [-1.822, 14.245, 27.868], [3.601, 12.904, 27.868], [1.084, 15.252, 27.868], [-1.434, 17.6, 27.868], [-2.209, 10.891, 27.868], [1.471, 18.607, 27.868]]}, "work_of_adhesion_is_capped": "The calculated work to part is larger than the metal's own work of cohesion, so the work of adhesion is the latter. The work to part is the interface's, and a margin of under about 0.1 J/m² doesn't settle which would break first.", "notes_on_the_results": {"warnings": ["The first layer's atoms have moved sideways against one another by 1.1 Å in rms, so that layer has turned or rearranged under the rest of the film, and the results are for that structure. In PET-MAD this placing takes 2.94 J/m² to part, against a median of 2.93 for all 16.", "Relaxed from where they part, the two sides would give 3.36 J/m². The work to part is less, since a side lies lower when it's relaxed as it was first made."]}, "run_times": ["search of a film's placings with PET-MAD (104 atoms): 98 s on 16 vCPUs (AMD EPYC).", "r²SCAN+rVV10 relaxation of a slab, 5 runs (32 to 104 atoms): 38 to 326 s each on 16 vCPUs (AMD EPYC, Intel Xeon)."]}